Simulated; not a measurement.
{"formula": "Na3OCl", "space_group": "Pm-3m", "property": "point defect", "of": {"defect": "Se on Cl's site"}, "method": {"name": "DD-RSH-CAM supercell at one k-point, with the atoms held where r²SCAN left them after a search in PBEsol, and corrected for its size", "program": "VASP 6.6.1, with our DFT code for the band gap and the permittivities, and pydefect 0.10.1 for the correction", "known_error": "Four deep acceptors' levels were 0.4 to 1.2 eV deeper than measured."}, "notes": ["Charges from +1 to −1 were calculated, in a supercell of 50 atoms whose images lie 10.0 Å apart. There, at one mean-value k-point, away from Γ, VASP relaxed nine defect structures with PBEsol, and then, with r²SCAN, the best at each charge that the defect held. A relaxation stops, often at its first step in the second functional, once it is predicted to gain under 4 meV more in the first or 8 meV in the second, and that gain is counted. One that runs out of steps may have up to 50 meV left. The size correction (after Kumagai and Oba) uses a static permittivity of 14.5.", "Only the nearest neighbours are listed, so longer bonds may be left out.", "In our tests on nine oxides of Zn, Cd or main-group metals, DD-RSH-CAM's gap was always wider than the measured one, by 0.7 eV on average. So this gap may be too wide, and levels may lie nearer one edge or both than is given.", "The remaining notes are on the crystal's structure and ground state.", "The gap in r²SCAN is typically 20 to 30% too narrow, by our tests."], "caution": "Some of these results are doubtful; see the notes after them.", "values": {"host_band_gap_eV": 5.98, "stable_charges": [0, -1], "further_charges_may_be_stable": true, "transition_levels": [{"charges": "0/-1", "above_valence_band_eV": 2.62, "below_conduction_band_eV": 3.36}]}, "structure": {"cell": {"a": 4.466}, "sites": [["Na", "3c", 0, 0.5, 0.5], ["O", "1b", 0.5, 0.5, 0.5], ["Cl", "1a", 0, 0, 0]], "relaxed_in": "r²SCAN", "starting_structure": "a measured one from the Crystallography Open Database"}, "ground_state": {"method": "r²SCAN", "program": "our DFT code", "energy_above_hull_meV_per_atom": 7, "magnetic_order": "none"}, "notes_on_the_results": {"notes": ["VASP then ran DD-RSH-CAM on three of the defect's structures and on the perfect cell, with the atoms held. Those are the states that were stable in r²SCAN or might become so, and the hybrid hasn't tested any other charge. The valence-band top is the perfect cell's highest level, moved by r²SCAN's step from its k-point to the true top, and the gap of 6.0 eV is DD-RSH-CAM's by our DFT code. DD-RSH-CAM's share of exact exchange falls from 100% at short range to 38% at long range, which is the inverse of the crystal's electronic permittivity, and is half way between at 0.4 Å.", "As the Fermi level rises through the gap, the defect's charge goes from 0 to −1. (0/−1) lies 2.62 eV above the valence-band top and 3.36 eV below the conduction-band bottom. No positive state was found to be stable in the gap (but no starting structure put a second hole into the first one's distortion).", "Counting from the valence-band top, the study from r²SCAN's energies, in HSE06's gap of 3.6 eV, has (0/−1) at 1.39 eV. That puts (0/−1) 2.20 eV below HSE06's conduction-band bottom. That study's energy at a charge of 0 isn't plain r²SCAN's, whose self-interaction tends to spread a carrier. The trapped hole's energy is taken from its orbital, as calculated in the same structure without that carrier.", "At a charge of −1, it has 12 Na at 3.06 Å, where Cl had 12 Na at 3.16 Å. At a charge of 0, with one unpaired electron and 90% of the atoms' spin on one O, it has 12 Na at 3.00 to 3.24 Å and 1 O at 3.65 Å, where Cl had 12 Na at 3.16 Å.", "With self-interaction taken out, the study in r²SCAN traps a hole 1.39 eV from the valence-band top, at a charge of 0. Methods can differ by half an eV or more on such a carrier, even on one structure.", "At a charge of +1 at least one starting structure didn't settle, or rearranged the whole cell, and is left out.", "Another form of this crystal is 3 meV per atom lower, so this one may be unstable to a distortion that this supercell can't hold."]}, "run_times": {"this_property": ["Our DFT code, r²SCAN DFPT permittivity and Born charges with their ground state (5 atoms, 256 k-points, further k-points of its own for the field's response): 10 s on 4 vCPUs (AMD EPYC).", "Our DFT code, RPA@r²SCAN dielectric matrix at one q-point with its ground state (5 atoms, 4 k-points, 800 empty bands, 150 eV screening cutoff): 7 s on 4 vCPUs (Intel Xeon).", "Our DFT code, DD-RSH-CAM single point (5 atoms, 5×5×5 k-mesh): 4 s on 16 vCPUs (AMD EPYC).", "Our DFT code, DD-RSH-CAM's screened stand-in single point with band energies (5 atoms, 5×5×5 k-mesh, bands at 2 k-points): 8 s on 16 vCPUs (AMD EPYC).", "Our DFT code, r²SCAN single point, 2 runs (5 atoms): 3 s (500 k-points) and 4 s (5×5×5 k-mesh) on 4 vCPUs (Intel Xeon).", "Our DFT code, HSE06 single point with band energies (5 atoms, 5×5×5 k-mesh, bands at 2 k-points): 6 s on 16 vCPUs (AMD EPYC).", "Our DFT code, r²SCAN single point with band energies (5 atoms, 256 k-points, bands at 4 k-points): 5 s on 4 vCPUs (Intel Xeon).", "Our DFT code, r²SCAN DFPT Γ-point phonons, permittivity and Born charges with their ground state (5 atoms, 256 k-points, further k-points of its own for the field's response): 31 s on 4 vCPUs (AMD EPYC).", "pydefect, finite-size charge corrections, 16 runs: 2 to 4 s each on 4 vCPUs, summing to 44 s.", "Its runs, timed or not, include those on the perfect crystal, and the semilocal search for the defect's structures."]}}